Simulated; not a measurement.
{"formula": "Zn2CrTa2O8", "space_group": "C2/c", "property": "band gap and magnetic moments under pressure", "method": {"name": "r²SCAN+U (U = 1 eV on Cr), from cells of slightly less and more volume with the shape and atoms relaxed, at 0 K", "program": "dft", "known_error": "In our tests of r²SCAN on nine mostly stiff crystals without moments, the gap's dE/d ln V was on average 1.0 eV from the measured one and its dE/dP 7 meV per GPa, though a soft crystal's error per GPa can be many times that, and those tests say nothing of a magnet's slopes."}, "notes": ["The slopes leave out spin–orbit coupling, which can change them.", "The remaining notes are on the crystal's structure and ground state.", "In our tests on oxides, the gap in r²SCAN with a U missed measured ones by 0.5 eV on average, and was about as often too wide as too narrow.", "r²SCAN+U can choose the wrong magnetic order, or give one to a crystal that really has none."], "caution": "Some of these results are doubtful; see the notes after them.", "structure": {"cell": {"a": 19.23, "b": 5.931, "c": 5.204, "beta": 91.33}, "sites": [["Zn", "8f", 0.2205, 0.1525, 0.237], ["Cr", "4e", 0, 0.1457, 0.25], ["Ta", "8f", 0.1167, 0.3427, 0.7328], ["O", "8f", 0.0588, 0.1334, 0.5761], ["O", "8f", 0.072, 0.3864, 0.0639], ["O", "8f", 0.1812, 0.3977, 0.4358], ["O", "8f", 0.1932, 0.1452, 0.8647]], "relaxed_in": "r²SCAN+U (U = 1 eV on Cr)", "starting_structure": "a calculated one from the Materials Project"}, "values": {"gap_slope_with_pressure_meV_per_GPa": -42.8, "gap_slope_with_log_volume_eV": 5.84, "least_direct_gap_slope_with_log_volume_eV": 5.83, "log_moment_slope_with_log_volume": 0.21, "hydrostatic_bulk_modulus_GPa": 136}, "ground_state": {"method": "r²SCAN+U", "program": "dft", "energy_above_hull_meV_per_atom": 76, "band_gap_eV": 1.0, "band_gap_with_spin_orbit_eV": 0.99, "magnetic_order": "antiferromagnetic"}, "notes_on_the_results": {"notes": ["With 2% less and more volume (steps of 0.02 in ln V), and the shape and atoms relaxed, in the same magnetic order, the pressure changes by +2.87 and −2.58 GPa, which is a bulk modulus of 136 GPa. Each 1% of volume changes a by 0.51%, b by 0.20% and c by 0.29%, and the angles too.", "The r²SCAN+U gap changes by −121 meV when squeezed and by +113 meV when stretched, so dE/d ln V is 5.84 eV and dE/dP is −42.8 meV per GPa.", "The least direct gap changes by −128 meV when squeezed and by +106 meV when stretched, so its dE/d ln V is 5.83 eV and its dE/dP is −42.8 meV per GPa.", "The integral of the spin density's size, which is 0.30 μB per atom, changes by −0.44% when squeezed and by +0.39% when stretched, so d ln m/d ln V is 0.21.", "Its elastic constants didn't settle whether the structure is mechanically stable, and these results are for it with its symmetry kept."]}, "run_times": {"this_property": ["r²SCAN+U relaxation in a fixed cell, 7 runs (26 atoms, 128 k-points, spin-polarised): from 75 s (6 steps) to 2.6 min (7 steps) on 16 vCPUs, summing to 14 min.", "r²SCAN+U single point with band energies, 3 runs (26 atoms, 128 k-points, spin-polarised): from 29 s (bands at 32 k-points) to 67 s (bands at 58 k-points) on 16 vCPUs, summing to 2.2 min.", "Together these used 4.2 vCPU-hours."]}}